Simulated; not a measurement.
{"formula": "SrCaZnP2", "space_group": "Cmc2_1", "property": "relaxed structure and formation energy", "method": {"name": "r²SCAN", "program": "dft", "known_error": "On compounds other than oxides and halides in our tests, it missed measured formation enthalpies by 0.06 eV per atom and volumes by 1.6% on average. Its competing phases and elements may have used any of our builds. Put on one zero, their energies agreed within 0.13 meV per atom in nine of ten, but about one magnetic run in fifty ended in another state."}, "notes": ["A learned potential took the relaxation's first steps, and DFT finished it. No distortion of lower symmetry was looked for, except any that an order of spins or orbitals brings, so the crystal may be unstable against one.", "The hull is built from a list of measured and predicted phases of these elements, in the same method. Most of those were relaxed by a learned potential and then loosely by DFT, which in a few left the potential's cell as it was.", "A label such as P1 counts that element's sites, in the structure's order."], "caution": "Some of these results are doubtful; see the notes after them.", "values": {"formation_energy_eV_per_atom": -1.108, "energy_above_hull_meV_per_atom": 62, "cohesive_energy_eV_per_atom": 3.53, "band_gap_eV": 0.61, "gap_is_direct": false, "least_direct_gap_eV": 1.26, "density_g_per_cm3": 3.46, "volume_Å3_per_atom": 24.5, "magnetic_order": "none", "dimensions_of_bonding": 3, "is_polar": true, "nearest_neighbours_Å": {"Zn–P": 2.37, "Ca–P": 2.95, "Sr–P": 3.03}, "neighbours": {"Sr": "5 P (1 at 3.03 and 4 at 3.08 Å) [SrP₅ square pyramid; 1 more P at 3.72 Å]", "Ca": "5 P (2 at 2.95, 2 at 2.96 and 1 at 2.98 Å) [distorted CaP₅ square pyramid]", "Zn": "3 P at 2.37 Å [ZnP₃, with angles of 118°]", "P1": "2 Zn at 2.37 Å (118° apart), 3 Ca (2 at 2.96 and 1 at 2.98 Å) and 1 Sr at 3.03 Å", "P2": "1 Zn at 2.37 Å, 2 Ca at 2.95 Å and 4 Sr at 3.08 Å"}, "shortest_distances_of_other_pairs_Å": {"Ca–Zn": 3.2, "Sr–Zn": 3.32, "Sr–Ca": 3.75, "Sr–Sr": 3.82}, "lowest_mixture_of_other_formulas": [{"formula": "Ca2ZnP2", "space_group": "Cmc2_1", "share_of_atoms": 0.5, "formation_energy_eV_per_atom": -1.159, "structure_is_by_analogy": true}, {"formula": "Sr2ZnP2", "space_group": "Cmc2_1", "share_of_atoms": 0.5, "formation_energy_eV_per_atom": -1.115, "structure_is_from": "Alexandria"}], "energy_above_that_mixture_meV_per_atom": 29}, "structure": {"cell": {"a": 4.075, "b": 16.369, "c": 7.348}, "sites": [["Sr", "4a", 0, 0.0315, 0], ["Ca", "4a", 0, 0.2065, 0.33], ["Zn", "4a", 0, 0.3789, 0.1061], ["P", "4a", 0, 0.171, 0.7285], ["P", "4a", 0, 0.4235, 0.7988]], "relaxed_in": "r²SCAN", "before_relaxation": {"source": "a calculated one, made by putting other elements into a structure from the Materials Project or the Crystallography Open Database and relaxing it with the learned potential PET-OMat", "space_group": "Cmc2_1", "cell": {"a": 4.107, "b": 16.218, "c": 7.403}, "sites": [["Sr", "4a", 0, 0.0338, 0], ["Ca", "4a", 0, 0.2059, 0.3374], ["Zn", "4a", 0, 0.3836, 0.1141], ["P", "4a", 0, 0.1732, 0.7285], ["P", "4a", 0, 0.4256, 0.8011]]}}, "notes_on_the_results": {"notes": ["With a gap as narrow as this crystal's, r²SCAN can put the wrong valley lowest, as it does in Ge.", "Through its 5 P, Sr shares edges with 4 Sr and 2 Ca, and corners with 4 Sr (Sr–P–Sr 130°), 7 Ca and 6 Zn. Through its 5 P, Ca shares edges with 2 Sr, 2 Ca and 3 Zn, and corners with 7 Sr, 4 Ca (Ca–P–Ca 97°) and 2 Zn. Through its 3 P, Zn shares edges with 3 Ca, and corners with 6 Sr, 2 Ca and 2 Zn (Zn–P–Zn 118°).", "The formation energy is relative to fcc Sr (ferromagnetic in r²SCAN, unlike the real metal; the moments lower that metal by about 8 meV per Sr atom), fcc Ca, hcp Zn and black P (measured enthalpies usually start from red P or else from white P, which lies higher).", "The crystal lies 62 meV per atom above another structure of this formula, one from OQMD in space group Cmc2_1 too but with its atoms arranged differently. That structure has a formation energy of −1.170 eV per atom and 23.3 Å³ per atom, and is listed with 10 atoms in its primitive cell. On its own mesh of k-points, that structure's gap is 1.2 eV in r²SCAN.", "No moments survive from a start with parallel spins.", "The band gap is indirect, from Γ to a point near k = (0.46, 0.98, 0). The least direct gap lies at Γ. Here k is in the reciprocal axes of the conventional cell.", "At its size, the gap in r²SCAN is typically 20 to 40% too narrow, by our tests, and can be under half the real one."]}, "run_times": {"relaxation_and_ground_state": ["The learned potential PET-MAD, first guess at the structure, which DFT may not use (10 atoms): 9 s on 4 vCPUs (AMD EPYC).", "r²SCAN single point, 3 runs (10 atoms): from 19 s (192 k-points) to 22 s (48 k-points, spin-polarised) on 4 vCPUs (AMD EPYC), summing to 61 s.", "r²SCAN relaxation (10 atoms, 80 k-points, 7 steps): 42 s on 4 vCPUs (AMD EPYC).", "r²SCAN single point with band energies (10 atoms, 120 k-points, bands at 99 k-points): 14 s on 16 vCPUs (AMD EPYC).", "r²SCAN single point with band energies (10 atoms, 120 k-points, bands at 10 k-points): 18 s on 4 vCPUs (AMD EPYC).", "Together these used 12 vCPU-minutes."]}}